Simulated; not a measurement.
{"formula": "HfCoRhGa", "space_group": "F-43m", "property": "magnetic moments under pressure", "method": {"name": "r²SCAN, from cells of slightly less and more volume with the shape and atoms relaxed, at 0 K", "program": "dft", "known_error": "In our tests of r²SCAN on three strongly magnetic metals, the net moment's fall with pressure was within 12% of the measured one in two of them, but three times too small in YFe₂, and in 29 crystals whose d ln m/d ln V was 1 or more, another meta-GGA found no magnetic order in half, and typically differed by a factor of two in the rest."}, "notes": ["The values leave out spin–orbit coupling.", "The remaining notes are on the crystal's structure and ground state.", "r²SCAN puts the magnetic metals Cr, Fe and Co too low in energy beside many of their compounds, so one that has been made can seem unstable, most of all where that element is among its competing phases.", "r²SCAN can give a metal moments that are too large, or that the real one lacks, and can choose the wrong order."], "values": {"log_moment_slope_with_log_volume": 1.24, "hydrostatic_bulk_modulus_GPa": 184}, "structure": {"cell": {"a": 6.16}, "sites": [["Hf", "4a", 0, 0, 0], ["Co", "4c", 0.25, 0.25, 0.25], ["Rh", "4d", 0.75, 0.75, 0.75], ["Ga", "4b", 0.5, 0.5, 0.5]], "relaxed_in": "r²SCAN", "starting_structure": "a calculated one from the Open Quantum Materials Database"}, "ground_state": {"method": "r²SCAN", "program": "dft", "energy_above_hull_meV_per_atom": 14, "magnetic_order": "antiferromagnetic"}, "notes_on_the_results": {"notes": ["With 2% less and more volume (steps of 0.02 in ln V), and the shape and atoms relaxed, in the same magnetic order, the pressure changes by +3.84 and −3.50 GPa, which is a bulk modulus of 184 GPa.", "The integral of the spin density's size, which is 0.47 μB per atom, changes by −2.50% when squeezed and by +2.45% when stretched, so d ln m/d ln V is 1.24."]}, "run_times": {"this_property": ["r²SCAN relaxation in a fixed cell, 5 runs (8 atoms, 720 k-points, spin-polarised, 1 step): 15 to 24 s each on 16 vCPUs, summing to 98 s."]}}